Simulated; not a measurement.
{"material": "amorphous Si₆₄Zn₁₄Ca₁₁P₁₁ oxide", "family": "silicate glasses and oxynitrides", "design": {"base": "Si", "second": "Zn", "second_percent": 14, "third": "Ca", "third_percent": 11, "fourth": "P", "fourth_percent": 11, "nitrogen": 0}, "nominal_atomic_percent": {"Ca": 3.92, "O": 64.35, "P": 3.92, "Si": 22.82, "Zn": 4.99}, "method": "One cell of this glass, which learned potentials quenched from the melt and DFT then relaxed. One cell's values scatter about the glass's. Springs kept the hot anions from pairing. So fast a quench leaves more disorder than a real glass has, and the composition may really crystallise or unmix. VASP then calculated the cells in r²SCAN+rVV10 at one k-point, without spin. A cell counts as relaxed if no force is over 0.15 eV/Å. A learned potential proposes how the ions follow a strain or a field, and directions in which it slides are pinned. That can leave one cell's modulus a fifth too high. The moduli are Voigt's averages, an upper bound. Neighbours are counted within 1.32 times the cation's usual distance to its three nearest anions, and their means are over the cations. The mean bond length averages each kind of bond's median. The formation energy is from the elements' crystals and molecules, whose runs had their own cutoff and k-meshes, with no correction. The electrons' responses are plain r²SCAN's. The spectrum is of independent electrons on a finer mesh, with the empty bands raised by HSE06's shift. Tauc's line is fitted where α is 30,000 to 200,000 per cm, and no gap is given where it ends well below the cells' lowest transitions. The index is at 633 nm, from ε∞ in a finite field, with that spectrum's dispersion.", "check_against_measurements": {"summary": "Against measurements on dense films and bulk glasses of oxides and oxynitrides, this method's mean error, and its root-mean-square error in a change, were: density 1% low and 5% (45 cases); Young's modulus 18% low and 21% (29 cases); index 1% high and 3% (34 cases); dielectric constant κ 3% low and 37% (76 cases); Tauc gap 13% low and 23% (31 cases, and 1 with no value). Over amorphous materials of all sorts, they were 1% high and 2% for 50 bond lengths, and 1% high and 13% for 53 coordination numbers. No formation energy or thermal conductivity was compared.", "properties": {"density": {"bar": "met", "least_change_taken_as_resolved": "12%"}, "Young's modulus": {"bar": "missed, with an error in a change of 21% (23% among films), against a bar of 11% and 64% for predicting no change", "least_change_taken_as_resolved": "26%"}, "refractive index": {"bar": "missed, with an error in a change of 4.1% among films, against a bar of 3.5% and 19% for predicting no change", "least_change_taken_as_resolved": "7%"}, "dielectric constant κ": {"bar": "missed, with an error in a change of 37% (45% among films), against a bar of 15% and 90% for predicting no change", "least_change_taken_as_resolved": "57%"}, "Tauc gap": {"bar": "missed, with an error in a change of 23%, against a bar of 9% and 39% for predicting no change", "least_change_taken_as_resolved": "26%"}, "mean bond length": {"bar": "missed, with an error in a change of 2.7% among films, against a bar of 2% and 22% for predicting no change", "least_change_taken_as_resolved": "4%"}, "mean coordination number": {"bar": "missed, with an error in a change of 13% (15% among films), against a bar of 10% and 69% for predicting no change", "least_change_taken_as_resolved": "17%"}}}, "atoms_in_the_cell": {"Ca": 4, "O": 65, "P": 4, "Si": 23, "Zn": 5}, "density_g_per_cm3": 2.523, "youngs_modulus_gpa": 55.471, "mean_coordination": 4.194, "mean_bond_length_angstrom": 1.768, "formation_energy_ev_per_atom": -2.809, "static_dielectric_constant": 4.926, "refractive_index": 1.509, "tauc_gap_ev": 5.756, "bulk_modulus_gpa": 32.007, "shear_modulus_gpa": 22.9, "electronic_dielectric_constant": 2.249, "hse06_gap_between_levels_at_gamma_ev": 5.535, "failures": [], "structure_from_the_learned_potential": {"cubic_cell_side_angstrom": 11.513, "positions_angstrom": {"Ca": [[10.002, 1.44, 3.671], [0.175, 10.826, 1.357], [3.571, 1.431, 7.78], [9.443, 9.599, 10.505]], "O": [[4.122, 10.576, 1.332], [5.104, 6.391, 3.511], [11.278, 9.39, 3.765], [2.842, 2.162, 5.4], [9.93, 8.227, 8.784], [0.205, 7.229, 7.141], [11.486, 5.934, 3.131], [8.151, 2.034, 8.673], [10.751, 3.525, 3.906], [1.444, 7.726, 9.485], [11.398, 1.566, 1.792], [10.263, 1.417, 7.547], [1.718, 4.906, 4.949], [6.905, 7.096, 10.021], [0.127, 5.553, 9.159], [5.671, 1.084, 8.12], [9.432, 10.975, 4.961], [3.712, 1.637, 0.614], [7.753, 2.467, 3.306], [11.486, 9.18, 11.366], [5.341, 1.913, 4.458], [2.112, 10.039, 4.786], [7.076, 4.806, 4.287], [9.419, 8.081, 6.202], [5.791, 1.055, 2.022], [1.456, 2.73, 0.121], [1.873, 9.38, 2.303], [11.268, 4.031, 1.343], [9.71, 10.898, 2.391], [7.711, 0.918, 6.389], [1.181, 10.281, 9.394], [6.426, 4.669, 10.746], [2.629, 9.029, 11.324], [7.482, 8.992, 0.052], [0.095, 1.516, 5.28], [6.593, 4.143, 1.778], [2.618, 9.931, 7.312], [1.221, 0.528, 7.476], [7.132, 0.035, 4.018], [1.593, 7.542, 4.368], [5.134, 5.467, 5.933], [6.603, 3.293, 6.94], [8.476, 5.188, 9.011], [2.433, 6.039, 7.666], [1.747, 0.23, 0.139], [7.367, 9.723, 5.94], [1.767, 3.066, 2.569], [9.508, 0.107, 9.583], [9.02, 4.809, 2.497], [10.346, 2.476, 9.812], [3.424, 0.737, 3.16], [5.855, 5.412, 8.333], [4.113, 11.371, 5.621], [8.672, 8.75, 3.833], [6.949, 6.64, 0.955], [2.595, 5.944, 2.647], [0.829, 3.09, 7.381], [9.111, 7.129, 11.254], [4.185, 8.579, 5.763], [2.735, 1.734, 9.8], [7.026, 7.208, 5.247], [11.366, 9.78, 7.121], [4.577, 5.575, 1.022], [4.004, 3.658, 7.446], [4.046, 8.025, 1.827]], "P": [[9.569, 1.467, 8.971], [0.718, 2.807, 1.526], [7.639, 7.527, 11.359], [2.423, 1.486, 11.221]], "Si": [[6.492, 1.391, 3.439], [0.219, 1.659, 6.848], [10.611, 4.618, 2.775], [6.093, 6.008, 4.716], [1.261, 9.032, 10.438], [7.655, 4.092, 2.973], [3.188, 9.264, 1.29], [6.115, 5.229, 0.696], [3.342, 9.936, 5.847], [1.08, 6.622, 8.374], [5.406, 4.362, 7.187], [6.937, 1.795, 7.559], [1.332, 9.035, 3.823], [9.748, 9.956, 3.659], [7.002, 5.521, 9.459], [1.46, 6.008, 3.811], [1.158, 10.459, 7.812], [10.557, 8.358, 7.32], [3.864, 1.203, 4.66], [4.251, 0.604, 1.768], [7.857, 11.175, 5.427], [8.102, 8.39, 5.326], [4.061, 6.477, 2.267]], "Zn": [[3.565, 7.079, 6.598], [11.46, 3.716, 9.003], [1.196, 2.953, 4.44], [9.818, 6.401, 9.556], [2.348, 4.223, 6.675]]}}, "structure_relaxed_by_dft": {"cubic_cell_side_angstrom": 11.477, "positions_angstrom": {"Ca": [[9.948, 1.444, 3.642], [0.181, 10.802, 1.384], [3.562, 1.411, 7.755], [9.37, 9.577, 10.525]], "O": [[4.142, 10.545, 1.315], [5.076, 6.339, 3.483], [11.246, 9.405, 3.707], [2.829, 2.186, 5.385], [9.906, 8.216, 8.788], [0.189, 7.174, 7.127], [11.428, 5.944, 3.112], [8.129, 2.035, 8.66], [10.705, 3.524, 3.869], [1.428, 7.718, 9.448], [11.367, 1.579, 1.794], [10.226, 1.41, 7.53], [1.695, 4.905, 4.932], [6.907, 7.049, 10.028], [0.156, 5.517, 9.157], [5.651, 1.089, 8.099], [9.4, 10.946, 4.929], [3.704, 1.641, 0.59], [7.746, 2.448, 3.307], [11.437, 9.16, 11.353], [5.328, 1.937, 4.44], [2.091, 10.044, 4.789], [7.065, 4.786, 4.277], [9.378, 8.035, 6.2], [5.788, 1.066, 2.002], [1.444, 2.716, 0.107], [1.903, 9.362, 2.3], [11.245, 4.037, 1.318], [9.642, 10.873, 2.345], [7.699, 0.926, 6.375], [1.153, 10.269, 9.367], [6.412, 4.61, 10.7], [2.622, 9.01, 11.277], [7.436, 8.925, 0.132], [0.083, 1.508, 5.238], [6.539, 4.078, 1.784], [2.625, 9.899, 7.303], [1.223, 0.529, 7.428], [7.081, 0.021, 4.015], [1.571, 7.544, 4.366], [5.1, 5.455, 5.918], [6.596, 3.295, 6.912], [8.494, 5.159, 9.002], [2.447, 6.027, 7.63], [1.748, 0.227, 0.152], [7.351, 9.693, 5.943], [1.777, 3.077, 2.547], [9.462, 0.088, 9.544], [8.975, 4.796, 2.446], [10.32, 2.439, 9.808], [3.415, 0.75, 3.139], [5.869, 5.411, 8.3], [4.104, 11.361, 5.609], [8.643, 8.712, 3.819], [6.931, 6.553, 0.976], [2.566, 5.946, 2.631], [0.809, 3.091, 7.345], [9.097, 7.105, 11.269], [4.181, 8.558, 5.714], [2.702, 1.716, 9.754], [6.982, 7.186, 5.228], [11.337, 9.734, 7.081], [4.537, 5.518, 0.994], [3.993, 3.642, 7.448], [4.061, 7.985, 1.786]], "P": [[9.537, 1.452, 8.951], [0.722, 2.813, 1.514], [7.619, 7.472, 11.375], [2.411, 1.479, 11.177]], "Si": [[6.473, 1.388, 3.428], [0.21, 1.654, 6.811], [10.563, 4.626, 2.742], [6.065, 5.981, 4.691], [1.242, 9.018, 10.409], [7.628, 4.067, 2.958], [3.202, 9.235, 1.271], [6.078, 5.158, 0.687], [3.34, 9.918, 5.832], [1.093, 6.591, 8.353], [5.392, 4.352, 7.175], [6.922, 1.798, 7.541], [1.332, 9.037, 3.81], [9.698, 9.933, 3.619], [7.01, 5.484, 9.437], [1.437, 6.015, 3.799], [1.156, 10.426, 7.782], [10.52, 8.321, 7.311], [3.852, 1.223, 4.64], [4.25, 0.612, 1.748], [7.829, 11.143, 5.418], [8.069, 8.358, 5.314], [4.04, 6.439, 2.235]], "Zn": [[3.603, 7.038, 6.56], [11.427, 3.684, 8.996], [1.182, 2.957, 4.413], [9.826, 6.387, 9.568], [2.346, 4.2, 6.64]]}}, "run_times": ["melt and quench on the learned potential PET-MAD-S 1.6 (with VASP's single points, to correct its pressure), 6 runs (101 atoms): 3,363 to 9,725 s each on 4 vCPUs (AMD EPYC, Intel Xeon).", "r²SCAN+rVV10 relaxation in VASP, 6 runs (101 atoms): 469 to 3,201 s each on 16 vCPUs (AMD EPYC, Intel Xeon).", "r²SCAN response to a field in VASP, 4 runs (101 atoms): 1,365 to 2,714 s each on 16 vCPUs (AMD EPYC).", "r²SCAN response to a field in VASP (again, by damped steps, as the Born charges had missed their sum rule), 2 runs (101 atoms): 2,842 to 3,633 s each on 16 vCPUs (AMD EPYC).", "r²SCAN+rVV10 force constants in VASP, 4 runs (101 atoms): 1,068 to 1,928 s each on 16 vCPUs (AMD EPYC).", "r²SCAN+rVV10 elastic constants in VASP, 5 runs (101 atoms): 1,802 to 3,283 s each on 16 vCPUs (AMD EPYC, Intel Xeon).", "HSE06 levels in VASP, 4 runs (101 atoms): 153 to 247 s each on 16 vCPUs (AMD EPYC, Intel Xeon).", "r²SCAN optical spectrum in VASP, 4 runs (101 atoms): 639 to 1,029 s each on 16 vCPUs (AMD EPYC).", "r²SCAN+rVV10 elastic constants in VASP, with no result: 3,248 s on 16 vCPUs (AMD EPYC)."]}